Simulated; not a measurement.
{"step": "the O vacancy + H₂ → 2 H on its cations", "site": "a vacancy of O", "place": "0.4 Å into the amorphous HfO₂ from interface 1, the upper (001) face of Ge under HfO₂", "stack": "HfO₂ on Ge(001)", "series": ["the reactions of one O vacancy (at O89, a vacancy of O) in a stack of HfO₂ on Ge(001), by the reagent"], "model": "The clean cell has 215 atoms and is 11.4 × 11.4 Å in the plane. It repeats 15 Å of Ge and 13 Å of amorphous HfO₂, with no vacuum. The cell is a periodic stack of 15 Å of Ge(001), at its own r²SCAN lattice in the plane, and 13 Å of amorphous HfO₂, of about 10.0 g/cm³. The channel's two faces have 24 Ge–O and 4 Ge–H bonds, and 2 Ge–Ge between their own atoms. The film has just enough oxygen to close every shell. The learned potentials NEP89 and PET-MAD melted the film and cooled it over about 160 ps, with restraints that kept the faces' chosen bonds, the layers and a small dipole, and kept it from crystallising. It was chosen from several such quenches for a clean gap and a weak field in the channel, in r²SCAN. r²SCAN made and undid 12 defects in it, to let it settle, and relaxed its atoms and its period. A real interface has many local structures, and this is only one model.", "method": "Plane-wave PAW DFT in our DFT code, with waves that fade out about a cutoff of 510 eV and end at 561, the one k-point (¼, ¼, ¼) and 0.01 eV of Gaussian smearing. A model of springs sketched routes for this step, with its possible partners and the sides from which they meet. PET-MAD and another learned potential followed those, and proposed 4 routes. The meta-GGA r²SCAN took a single point at each one's top, and relaxed the ends of each, with all atoms free in a fixed lattice. It ran a climbing-image nudged elastic band of five inner images on 1 of them. The screened hybrid HSE06 then relaxed that route's ends and band again. The values in the double range-separated hybrid HISS are single points on HSE06's structures. The values in r²SCAN+rVV10 and the GGA RPBE are single points on r²SCAN's structures. The periodic images of each stage's fitted dipole are removed by this study's own model of layered dielectrics. Every functional's start, top and end were solved with a search for lower electronic states. This is one step at one site of one model, and another mechanism can be lower. The energies have no vibrations, tunnelling or temperature.", "known_errors": "Against 10 measured activation energies of H₂'s reaction with dangling bonds and of the H's loss, with zero-point terms, HSE06 was 0.35 eV off on average (16% of their size). That missed our marks, but beat predicting no change between like cases. The others' mean misses were: HISS 0.36 eV (17%), r²SCAN 0.39 eV (18%). At the Si and Ge of a channel, its barriers counted from H₂ in the gas were on average 0.33 eV too low (21%), and its energies to free an H atom 0.48 eV too high (18%). Some of the measured barriers count from H₂ dissolved in the oxide, which could move that first error by 0.1 eV (6%) either way. Those are all in Si, SiGe, SiC or SiO₂, and no other material's, passivant's or step's energy was checked. In 162 cases drawn at random, a wider search from another seed found a top over 0.1 eV lower in r²SCAN for 11, by up to 1.05 eV (65% of its barrier). In 124 cases, VASP's r²SCAN barrier on the same structures differed by 0.01 eV on average (0.9%). A site alone was relaxed once from the clean stack's structure, with no search for lower forms. ", "notes": ["In HSE06 and r²SCAN the step between the relaxed ends differs from its name, as Ge81–Ge82 also breaks, Ge87–O91 also breaks and Ge87–O93 also forms.", "The two paths differ in whether O115–Hf166 changes, so some of the functionals' spread may come from that."], "conventions": "The reaction energy is the end's less the start's. Each is this route's own local minimum, with the reactants or the products side by side, and their lowest form can lie well under it. Atoms keep their numbers in the clean stack, but for added ones and the site's own H, which follow those, and z runs across the layers. Each near atom is given in one periodic image, so a bond may cross the cell's edge. An IAO charge is an atom's charge in our DFT code's intrinsic atomic orbitals.", "bonds_in_HSE06": {"broken": ["Ge81–Ge82", "Ge87–O91", "O93–Hf137", "Hf122–H217", "O150–Hf197", "H216–H217"], "formed": ["Ge81–H217", "Ge82–H216", "Ge87–O93", "O93–Hf214", "O115–Hf197"]}, "barrier_eV": {"HSE06": 1.48, "HISS": 1.72, "r²SCAN": 1.35, "r²SCAN+rVV10": 1.31, "RPBE": 1.04}, "reverse_barrier_eV": {"HSE06": 1.92, "HISS": 2.17, "r²SCAN": 1.81, "r²SCAN+rVV10": 1.79, "RPBE": 1.57}, "reaction_energy_eV": {"HSE06": -0.44, "HISS": -0.44, "r²SCAN": -0.46, "r²SCAN+rVV10": -0.47, "RPBE": -0.53}, "eV over the neutral site alone and H₂ in the gas": {"start": {"HSE06": 0.15, "HISS": 0.09, "r²SCAN": 0.04, "r²SCAN+rVV10": -0.07, "RPBE": 0.49}, "top": {"HSE06": 1.63, "HISS": 1.82, "r²SCAN": 1.39, "r²SCAN+rVV10": 1.24, "RPBE": 1.52}, "end": {"HSE06": -0.28, "HISS": -0.35, "r²SCAN": -0.43, "r²SCAN+rVV10": -0.54, "RPBE": -0.04}}, "agreement_of_the_functionals": {"spread_of_the_barrier": "0.68 eV, or 46% of HSE06's barrier", "all_give_the_reaction_energy_one_sign": true}, "paths": {"HSE06": {"distance_along_it_angstrom": [0.0, 0.93, 2.91, 4.58, 6.59, 7.96, 9.07], "uncorrected_energy_eV": [0.0, 0.03, 0.21, 0.67, 1.52, 0.16, -0.4], "lengths_angstrom": {"Ge81–Ge82": [2.55, 2.55, 2.67, 2.94, 3.93, 4.05, 4.09], "Ge81–H217": [2.86, 2.86, 2.81, 2.75, 2.28, 1.54, 1.54], "Ge82–H216": [3.65, 3.28, 3.05, 2.75, 2.08, 1.53, 1.53], "Ge87–O91": [1.85, 1.85, 1.85, 1.85, 1.86, 1.94, 2.6], "Ge87–O93": [5.25, 5.21, 4.66, 3.66, 3.09, 2.58, 1.83], "O93–Hf137": [2.02, 2.02, 2.2, 3.4, 3.87, 4.22, 4.4], "O93–Hf214": [3.41, 3.37, 2.53, 2.08, 2.14, 2.16, 2.56], "O115–Hf197": [3.11, 3.13, 3.24, 2.96, 2.79, 2.76, 2.72], "Hf122–H217": [2.39, 2.49, 3.18, 3.61, 4.28, 4.22, 4.4], "Hf137–H216": [3.92, 3.25, 3.33, 3.41, 2.99, 2.92, 2.7], "O150–Hf197": [2.73, 2.7, 2.52, 3.0, 3.14, 3.17, 3.18], "H216–H217": [0.76, 0.75, 0.75, 0.75, 0.79, 1.6, 1.78]}}, "r²SCAN": {"distance_along_it_angstrom": [0.0, 1.09, 2.82, 4.87, 6.42, 7.9, 9.04], "uncorrected_energy_eV": [0.0, 0.03, 0.14, 0.75, 1.38, 0.07, -0.43], "lengths_angstrom": {"Ge81–Ge82": [2.56, 2.57, 2.69, 3.19, 3.93, 4.08, 4.09], "Ge81–H217": [2.84, 2.95, 2.83, 2.68, 2.26, 1.54, 1.54], "Ge82–H216": [3.64, 3.13, 3.31, 2.69, 2.1, 1.53, 1.53], "Ge87–O91": [1.85, 1.86, 1.86, 1.86, 1.87, 1.96, 2.61], "Ge87–O93": [5.21, 5.14, 4.62, 3.5, 3.12, 2.53, 1.84], "O93–Hf137": [2.03, 2.04, 2.23, 3.51, 3.84, 4.21, 4.35], "O93–Hf214": [3.36, 3.28, 2.47, 2.11, 2.15, 2.18, 2.5], "O115–Hf166": [2.2, 2.2, 2.21, 2.31, 2.42, 2.46, 2.83], "O115–Hf197": [3.11, 3.14, 3.24, 2.91, 2.77, 2.72, 2.54], "Hf122–H217": [2.38, 2.6, 3.16, 3.72, 4.18, 4.15, 4.33], "Hf137–H216": [3.9, 3.1, 3.54, 3.39, 3.04, 2.86, 2.64], "O150–Hf197": [2.72, 2.68, 2.52, 3.05, 3.15, 3.19, 3.26], "H216–H217": [0.75, 0.75, 0.75, 0.75, 0.79, 1.59, 1.78]}}}, "hydrogen's_vibrations_in_r²SCAN": {"moving_atoms_with_all_others_held": ["H216", "H217"], "harmonic_modes_per_cm": {"start": [170, 233, 427, 539, 936, 4191], "top": ["389i", 337, 592, 742, 815, 3474], "end": [500, 533, 680, 737, 2060, 2080], "H₂ in the gas": [4437]}, "zero_point_energy_to_add_eV": {"barrier": {"H": -0.033, "D": -0.023}, "top_over_H₂_in_the_gas": {"H": 0.09, "D": 0.07}, "reverse_barrier": {"H": -0.039, "D": -0.028}, "reaction_energy": {"H": 0.006, "D": 0.004}}}, "rates": {"about": "Estimates as (kT/h) exp(−barrier/kT), with any zero-point term above, and with no entropy or tunnelling. They are for atoms that already lie as at that end, so the supply of a reactant isn't in them. A barrier under 0.15 eV has none, nor has a path with no top between its ends, or an end that is held or that lies over a dip. The isotope ratio is from the harmonic partition functions of the modes above. An error of 0.1 eV is a factor of 18 at 125 °C, and of 6 at 400 °C.", "forward at 125 °C": {"log10_per_second": {"HSE06": -5.4, "HISS": -8.4, "r²SCAN": -3.8, "r²SCAN+rVV10": -3.2, "RPBE": 0.2}, "spread_in_decades": 8.6, "rate_over_that_with_D_for_every_moving_H": 1.9}, "forward at 400 °C": {"log10_per_second": {"HSE06": 2.3, "HISS": 0.5, "r²SCAN": 3.3, "r²SCAN+rVV10": 3.6, "RPBE": 5.6}, "spread_in_decades": 5.1, "rate_over_that_with_D_for_every_moving_H": 1.7}, "reverse at 125 °C": {"log10_per_second": {"HSE06": -10.9, "HISS": -14.1, "r²SCAN": -9.5, "r²SCAN+rVV10": -9.2, "RPBE": -6.5}, "spread_in_decades": 7.6, "rate_over_that_with_D_for_every_moving_H": 1.4}, "reverse at 400 °C": {"log10_per_second": {"HSE06": -0.9, "HISS": -2.8, "r²SCAN": -0.1, "r²SCAN+rVV10": 0.0, "RPBE": 1.7}, "spread_in_decades": 4.5, "rate_over_that_with_D_for_every_moving_H": 1.3}}, "electrons_in_HSE06": {"gap of Ge, eV": 0.67, "start": {"iao_charges": {"H216": 0.03, "H217": 0.03, "Ge81": 0.51, "Ge82": 0.5, "Hf137": 1.53}}, "top": {"iao_charges": {"H216": 0.03, "H217": 0.01, "Ge81": 0.3, "Ge82": 0.74, "Hf137": 1.48}, "localised orbitals over the valence edge of Ge": [{"eV": -0.26, "spin": "both", "filling": 1.0, "largest_shares": {"Ge81": 0.18, "Ge75": 0.1, "O92": 0.07, "H217": 0.06}}]}, "end": {"iao_charges": {"H216": -0.1, "H217": -0.11, "Ge81": 0.6, "Ge82": 0.57, "Hf137": 1.48}}}, "ends_in_HSE06": {"start": [{"atom": "H216", "bonds_angstrom": {"H217": 0.756}}, {"atom": "H217", "bonds_angstrom": {"H216": 0.756, "Hf122": 2.387}, "bond_angles_degrees": [81.1]}, {"atom": "Ge81", "bonds_angstrom": {"O92": 1.745, "Ge75": 2.428, "Ge78": 2.477, "Ge82": 2.551}, "bond_angles_degrees": [96.8, 99.0, 109.9, 113.3, 117.1, 118.1]}, {"atom": "Ge82", "bonds_angstrom": {"O93": 1.716, "Ge74": 2.474, "Ge73": 2.483, "Ge81": 2.551}, "bond_angles_degrees": [100.5, 102.2, 110.9, 111.4, 112.4, 119.7]}, {"atom": "Hf137", "bonds_angstrom": {"O93": 2.018, "O172": 2.044, "O115": 2.075, "O211": 2.091, "O167": 2.104, "O186": 2.113}}], "end": [{"atom": "H216", "bonds_angstrom": {"Ge82": 1.527}}, {"atom": "H217", "bonds_angstrom": {"Ge81": 1.538}}, {"atom": "Ge81", "bonds_angstrom": {"H217": 1.538, "O92": 1.74, "Ge75": 2.451, "Ge78": 2.476}, "bond_angles_degrees": [99.4, 106.0, 106.0, 107.4, 115.8, 120.1]}, {"atom": "Ge82", "bonds_angstrom": {"H216": 1.527, "O93": 1.784, "Ge74": 2.411, "Ge73": 2.435}, "bond_angles_degrees": [100.2, 101.6, 111.7, 112.0, 113.9, 116.3]}, {"atom": "Hf137", "bonds_angstrom": {"O167": 1.947, "O172": 2.003, "O115": 2.049, "O211": 2.056, "O186": 2.069}}]}, "near_atoms_in_HSE06_angstrom": {"start": {"H217": [-1.66, -0.17, 1.03], "H216": [-2.29, 0.22, 0.87], "Ge82": [0.72, -0.18, -1.15], "Ge81": [-1.01, -2.05, -1.03], "O211": [1.12, 1.25, 2.67], "O93": [1.14, -0.04, 0.51], "Hf137": [1.18, -0.82, 2.37], "Ge73": [-0.11, 1.8, -2.38], "O115": [-0.75, -0.88, 3.13], "H94": [-1.53, 3.08, 0.25], "O172": [0.94, -2.81, 1.98], "O92": [-1.41, -2.67, 0.55], "Ge78": [-2.78, -0.89, -2.31], "Ge83": [-1.96, 2.84, -1.19], "Ge74": [2.68, -0.85, -2.5], "O186": [3.14, -1.48, 1.94], "Ge86": [-3.74, 1.1, -1.21], "Hf197": [-0.37, 2.16, 3.69], "O181": [1.81, 3.43, 0.88], "Hf214": [2.79, 2.41, 2.22], "O97": [-4.29, 0.96, 0.46], "Ge75": [0.1, -3.68, -2.46], "O146": [-2.19, 1.36, 3.33], "Hf122": [-2.88, -0.6, 3.04], "Hf177": [-0.89, -3.74, 2.29], "O151": [-2.63, -2.65, 3.0], "O167": [1.6, -1.01, 4.42], "Hf188": [2.89, -3.56, 2.06], "O169": [-4.51, -1.58, 1.95], "O124": [-0.12, 0.77, 5.23], "O180": [3.02, 1.66, 4.47], "O190": [-0.64, -3.24, 4.39], "Hf166": [-0.38, -1.24, 5.25], "O175": [-4.66, 0.6, 3.27], "Ge87": [4.56, 3.52, -1.29], "O200": [2.79, -3.57, 4.05], "O150": [-2.33, 3.9, 4.45], "O91": [5.45, 5.09, -0.92]}, "top, those over 0.1 Å from the start": {"H217": [0.0, 0.0, 0.0], "H216": [0.29, 0.67, 0.3], "Ge82": [1.61, 0.86, -1.29], "Ge81": [-0.98, -1.99, -0.54], "O211": [1.15, 1.05, 2.25], "O93": [2.74, 1.27, -0.11], "Hf137": [1.18, -0.97, 2.63], "Ge73": [-0.12, 2.06, -2.52], "O115": [-0.81, -0.79, 3.09], "H94": [-1.43, 3.14, 0.24], "O172": [0.8, -2.82, 1.97], "O92": [-1.78, -2.98, 0.69], "Ge78": [-2.67, -0.97, -2.17], "Ge74": [2.77, -0.86, -2.56], "O186": [3.03, -1.51, 1.89], "Ge86": [-3.63, 1.05, -1.13], "Hf197": [-0.28, 1.92, 3.51], "O181": [1.71, 3.6, 0.67], "Hf214": [2.8, 2.35, 1.73], "O97": [-4.07, 0.91, 0.59], "Ge75": [-0.02, -3.56, -2.26], "Hf177": [-1.01, -3.84, 2.37], "O151": [-2.72, -2.64, 3.14], "O167": [1.55, -1.19, 4.53], "Hf188": [2.79, -3.67, 1.97], "O124": [-0.11, 0.67, 5.18], "O180": [2.9, 1.46, 4.47], "Hf166": [-0.52, -1.31, 5.39], "O150": [-2.45, 3.96, 4.5]}, "end, those over 0.1 Å from the start": {"H217": [-0.25, -1.12, -0.39], "H216": [1.05, 0.01, 0.05], "Ge82": [1.61, 0.69, -1.19], "Ge81": [-1.22, -2.24, -0.83], "O211": [1.18, 1.09, 2.24], "O93": [2.98, 1.62, -0.51], "Hf137": [1.18, -0.94, 2.58], "Ge73": [-0.04, 1.96, -2.45], "O115": [-0.81, -0.71, 3.04], "O172": [0.79, -2.8, 1.94], "O92": [-1.8, -2.98, 0.63], "Ge74": [2.81, -0.87, -2.59], "O186": [3.03, -1.5, 1.86], "Ge86": [-3.65, 1.09, -1.1], "Hf197": [-0.29, 1.92, 3.51], "O181": [1.78, 3.6, 0.76], "Hf214": [2.84, 2.41, 1.92], "O97": [-4.04, 0.91, 0.62], "Ge75": [0.08, -3.69, -2.32], "Hf177": [-1.01, -3.81, 2.34], "O151": [-2.7, -2.61, 3.09], "O167": [1.54, -1.14, 4.48], "Hf188": [2.8, -3.66, 1.97], "O180": [2.89, 1.52, 4.43], "Hf166": [-0.51, -1.28, 5.38], "Ge87": [4.07, 2.94, -1.14], "O150": [-2.48, 3.99, 4.5]}}, "run_times": ["r²SCAN relaxation in our DFT code (215 atoms): 202 s on 16 vCPUs (AMD EPYC).", "r²SCAN single point with a search for lower states in our DFT code, 5 runs (214 to 216 atoms): 204 to 390 s each on 32 vCPUs (AMD EPYC, Intel Xeon).", "sketches of the reaction's routes from a model of springs: 4 s on 2 vCPUs (AMD EPYC).", "searches for saddles and their ends with a learned potential, and not DFT (216 atoms): 20 s on one shared H100.", "r²SCAN single point in our DFT code, 4 runs (216 atoms): 97 to 633 s each on 16 vCPUs (AMD EPYC 9755, Intel Xeon).", "r²SCAN relaxation of a reaction's end in our DFT code, 9 runs (214 to 216 atoms): 236 to 992 s each on 16 vCPUs (AMD EPYC, AMD EPYC 9755, Intel Xeon, Intel Xeon 6975P-C).", "search of the reaction's routes with the learned potential PET-MAD (216 atoms): 784 s on 16 vCPUs (AMD EPYC).", "r²SCAN elastic band in our DFT code (216 atoms): 1,627 s on 32 vCPUs (AMD EPYC).", "HSE06 relaxation in our DFT code (215 atoms): 27 s on one H200.", "HSE06 single point with a search for lower states in our DFT code (215 atoms): 64 s on one H200.", "HSE06 relaxation of a reaction's end in our DFT code, 3 runs (214 to 216 atoms): 499 to 748 s each on 32 vCPUs (AMD EPYC, Intel Xeon).", "HSE06 elastic band in our DFT code (216 atoms): 200 s on one H100.", "HSE06 single point with a search for lower states in our DFT code, 4 runs (214 to 216 atoms): 68 to 72 s each on one H100.", "HISS single point with a search for lower states in our DFT code, 4 runs (214 to 216 atoms): 84 to 89 s each on one H100.", "HISS single point with a search for lower states in our DFT code (215 atoms): 97 s on one H200.", "RPBE single point with a search for lower states in our DFT code, 5 runs (214 to 216 atoms): 82 to 252 s each on 32 vCPUs (AMD EPYC, Intel Xeon).", "r²SCAN+rVV10 single point with a search for lower states in our DFT code, 5 runs (214 to 216 atoms): 146 to 372 s each on 32 vCPUs (AMD EPYC, Intel Xeon).", "r²SCAN displacements of hydrogen in our DFT code, 3 runs (216 atoms): 965 to 1,088 s each on 16 vCPUs (AMD EPYC 9755, Intel Xeon 6975P-C)."]}